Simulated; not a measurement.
{"formula": "SnP3O9", "space_group": "P312", "property": "Raman spectrum", "method": {"name": "harmonic modes at Γ, from force constants, Born charges and Raman tensors by perturbation theory in r²SCAN, with Placzek's formula for a powder's areas at 532 nm and 300 K, off resonance", "program": "The DFT code, with our own scripts for the modes, their symmetries and their areas", "known_error": "In our tests on 40 insulators, half of 110 measured Raman lines were met within 1.4%, and nine in ten within 7%; the line of largest area was the one that is measured strongest in 8 of 10 crystals (whose spectra we took from memory), and no efficiency was set against a measured one."}, "notes": ["Strongest means of largest area. Widths aren't calculated, and a narrow line may stand taller.", "Only a few kinds of bond are examined in naming a mode's motion, so it may also stretch others.", "Polar modes are given at their transverse frequencies, with only the Raman area that is scattered within about 15 cm⁻¹ of those. Their longitudinal and oblique waves scatter at other frequencies, and are left out of the lines, the total and the shares.", "Stability away from Γ wasn't calculated.", "The values leave out spin–orbit coupling.", "The remaining notes are on the crystal's structure and ground state.", "The gap in r²SCAN is typically 20 to 30% too narrow, by our tests."], "caution": "Some of these results are doubtful; see the notes after them.", "structure": {"cell": {"a": 6.854, "c": 10.44}, "sites": [["Sn", "1a", 0, 0, 0], ["Sn", "1b", 0, 0, 0.5], ["P", "6l", 0.1238, 0.3957, 0.2786], ["O", "6l", 0.0542, 0.3056, 0.1485], ["O", "6l", 0.102, 0.4881, 0.6963], ["O", "6l", 0.2443, 0.0014, 0.39]], "relaxed_in": "r²SCAN", "starting_structure": "a calculated one from the Materials Project"}, "values": {"lines_allowed_by_symmetry": 37, "strongest_line_cm-1": 1356, "strongest_line_percent_of_area": 17, "strongest_line_efficiency_1e-9_per_cm_per_sr": 59, "total_efficiency_1e-9_per_cm_per_sr": 340, "lines": [{"frequency_cm-1": 6, "symmetry": "E", "area_percent_of_strongest": null, "kinetic_energy_and_motion": "O 79%, P 19%; turns P₃O₉ groups"}, {"frequency_cm-1": 74, "symmetry": "E", "area_percent_of_strongest": 2, "kinetic_energy_and_motion": "Sn 52%, O 44%"}, {"frequency_cm-1": 96, "symmetry": "E", "area_percent_of_strongest": 11, "kinetic_energy_and_motion": "O 64%, Sn 25%"}, {"frequency_cm-1": 104, "symmetry": "E", "area_percent_of_strongest": "<1", "kinetic_energy_and_motion": "O 70%, P 20%"}, {"frequency_cm-1": 121, "symmetry": "E", "area_percent_of_strongest": "<1", "kinetic_energy_and_motion": "O 86%; bends P₃O₉ groups"}, {"frequency_cm-1": 122, "symmetry": "A1", "area_percent_of_strongest": 24, "kinetic_energy_and_motion": "O 89%; bends P₃O₉ groups"}, {"frequency_cm-1": 140, "symmetry": "E", "area_percent_of_strongest": 3, "kinetic_energy_and_motion": "O 77%, P 21%"}, {"frequency_cm-1": 150, "symmetry": "A1", "area_percent_of_strongest": 9, "kinetic_energy_and_motion": "O 63%, P 37%; shifts P₃O₉ groups"}, {"frequency_cm-1": 186, "symmetry": "A1", "area_percent_of_strongest": 46, "kinetic_energy_and_motion": "O 78%, P 22%"}, {"frequency_cm-1": 202, "symmetry": "E", "area_percent_of_strongest": "<1", "kinetic_energy_and_motion": "Sn 54%, O 34%"}, {"frequency_cm-1": 300, "symmetry": "E", "area_percent_of_strongest": 8, "kinetic_energy_and_motion": "O 83%, P 16%; bends P₃O₉ groups"}, {"frequency_cm-1": 307, "symmetry": "E", "area_percent_of_strongest": "<1", "kinetic_energy_and_motion": "O 83%, P 17%; bends P₃O₉ groups"}, {"frequency_cm-1": 336, "symmetry": "A1", "area_percent_of_strongest": 66, "kinetic_energy_and_motion": "O 91%; bends P₃O₉ groups"}, {"frequency_cm-1": 346, "symmetry": "E", "area_percent_of_strongest": 7, "kinetic_energy_and_motion": "O 86%; bends P₃O₉ groups"}, {"frequency_cm-1": 355, "symmetry": "E", "area_percent_of_strongest": 21, "kinetic_energy_and_motion": "O 88%; bends P₃O₉ groups"}, {"frequency_cm-1": 364, "symmetry": "A1", "area_percent_of_strongest": 4, "kinetic_energy_and_motion": "O 83%, P 17%; bends P₃O₉ groups"}, {"frequency_cm-1": 400, "symmetry": "E", "area_percent_of_strongest": 2, "kinetic_energy_and_motion": "O 97%; bends P₃O₉ groups"}, {"frequency_cm-1": 413, "symmetry": "E", "area_percent_of_strongest": "<1", "kinetic_energy_and_motion": "O 90%; bends P₃O₉ groups"}, {"frequency_cm-1": 463, "symmetry": "E", "area_percent_of_strongest": 1, "kinetic_energy_and_motion": "O 67%, P 32%; bends P₃O₉ groups"}, {"frequency_cm-1": 468, "symmetry": "E", "area_percent_of_strongest": 4, "kinetic_energy_and_motion": "O 69%, P 31%; bends P₃O₉ groups"}, {"frequency_cm-1": 476, "symmetry": "A1", "area_percent_of_strongest": 19, "kinetic_energy_and_motion": "O 63%, P 37%; bends P₃O₉ groups"}, {"frequency_cm-1": 517, "symmetry": "E", "area_percent_of_strongest": 3, "kinetic_energy_and_motion": "O 66%, P 34%; bends P₃O₉ groups"}, {"frequency_cm-1": 539, "symmetry": "E", "area_percent_of_strongest": 2, "kinetic_energy_and_motion": "O 59%, P 32%; bends P₃O₉ groups"}, {"frequency_cm-1": 558, "symmetry": "A1", "area_percent_of_strongest": 17, "kinetic_energy_and_motion": "O 84%, P 16%; bends P₃O₉ groups"}, {"frequency_cm-1": 632, "symmetry": "A1", "area_percent_of_strongest": 66, "kinetic_energy_and_motion": "O 93%; bends P₃O₉ groups"}, {"frequency_cm-1": 665, "symmetry": "A1", "area_percent_of_strongest": 31, "kinetic_energy_and_motion": "P 61%, O 39%; stretches P–O symmetrically"}, {"frequency_cm-1": 766, "symmetry": "E", "area_percent_of_strongest": "<1", "kinetic_energy_and_motion": "P 60%, O 40%; stretches P–O"}, {"frequency_cm-1": 771, "symmetry": "E", "area_percent_of_strongest": 4, "kinetic_energy_and_motion": "P 60%, O 40%; stretches P–O"}, {"frequency_cm-1": 909, "symmetry": "A1", "area_percent_of_strongest": 1, "kinetic_energy_and_motion": "O 88%; stretches P–O antisymmetrically"}, {"frequency_cm-1": 994, "symmetry": "E", "area_percent_of_strongest": 8, "kinetic_energy_and_motion": "O 72%, P 28%; stretches P–O"}, {"frequency_cm-1": 1011, "symmetry": "E", "area_percent_of_strongest": 4, "kinetic_energy_and_motion": "O 76%, P 24%; stretches P–O"}, {"frequency_cm-1": 1081, "symmetry": "E", "area_percent_of_strongest": 3, "kinetic_energy_and_motion": "O 88%; stretches P–O"}, {"frequency_cm-1": 1096, "symmetry": "E", "area_percent_of_strongest": 2, "kinetic_energy_and_motion": "O 86%; stretches P–O"}, {"frequency_cm-1": 1188, "symmetry": "A1", "area_percent_of_strongest": 40, "kinetic_energy_and_motion": "O 72%, P 28%; stretches P–O symmetrically"}, {"frequency_cm-1": 1243, "symmetry": "E", "area_percent_of_strongest": 30, "kinetic_energy_and_motion": "O 57%, P 43%; stretches P–O antisymmetrically"}, {"frequency_cm-1": 1248, "symmetry": "E", "area_percent_of_strongest": 38, "kinetic_energy_and_motion": "O 58%, P 42%; stretches P–O antisymmetrically"}, {"frequency_cm-1": 1356, "symmetry": "A1", "area_percent_of_strongest": 100, "kinetic_energy_and_motion": "O 56%, P 44%; stretches P–O antisymmetrically"}], "optical_modes_by_where_symmetry_allows_them": {"Raman": "12A1", "infrared": "13A2", "Raman and infrared": "25E"}, "mean_electronic_permittivity": 2.41}, "ground_state": {"method": "r²SCAN", "program": "dft", "energy_above_hull_meV_per_atom": 34, "magnetic_order": "none"}, "notes_on_the_results": {"notes": ["Its lines under 50 cm⁻¹ aren't counted among the strongest, in the shares or in the efficiencies. They lie close to the laser's own line, and their areas go nearly as the inverse square of an unsure frequency. As calculated, and in percent of the strongest line above 50 cm⁻¹, the area is 1477 at 6 cm⁻¹.", "The line at 632 cm⁻¹ is 66% as strong as the strongest, so the calculation's error could make them change places.", "In the vibration at 1356 cm⁻¹, with the largest move of an atom taken as 0.1 Å, the first-order changes of length include −0.11 to +0.17 Å for P–O (1.47 to 1.60 Å long, and changing most at 1.47) and +0.05 Å for Sn–O (2.03 Å long).", "For the three strongest lines above 50 cm⁻¹, the sites with at least 15% of the kinetic energy are: P (44%) and O1 (42%) in the A1 line at 1356 cm⁻¹; O2 (83%) in the A1 line at 632 cm⁻¹; O3 (53%) and O1 (35%) in the A1 line at 336 cm⁻¹. An element's sites are numbered in the structure's order.", "The lowest frequency is too near zero to tell whether the crystal would distort, since for such a vibration a real one under 20 cm⁻¹ can't be told from an imaginary one.", "The remaining notes are on the crystal's structure and ground state.", "Learned potentials relaxed some other structures of this formula and put them higher, and DFT didn't calculate them, so one may still be lower."]}, "run_times": {"this_property": ["r²SCAN DFPT Γ-point phonons, permittivity and Born charges with their ground state (26 atoms, 24 k-points, further k-points of its own for the field's response): 52 s on 16 vCPUs (AMD EPYC).", "r²SCAN DFPT Raman tensors and χ⁽²⁾ with their ground state (26 atoms, 18 k-points, further k-points of its own for the field's response): 65 s on 16 vCPUs (AMD EPYC).", "Together these used 31 vCPU-minutes."]}}